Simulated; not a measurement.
{"formula": "ScInTe3", "space_group": "Cmc2_1", "property": "point defect", "of": {"defect": "F on Te's site", "site": ["Te", "4a", 0, 0.3964, 0.695]}, "method": {"name": "r²SCAN+rVV10 supercell at one k-point, searched from several starting structures in PBEsol, corrected for its size, and set against HSE06's band edges", "program": "VASP 6.6.1, with our DFT code for the band edges and the permittivity, and pydefect 0.10.1 for the correction", "known_error": "Twenty donors' levels were 0.15 eV from measured ones on average, but the seven deeper than 0.1 eV were 0.4 off and the worst 1.4; formation energies were 0.5 eV off for Schottky and Frenkel pairs, nearly all in halides, and a like calculation of neutral oxygen vacancies was 0.8 eV off."}, "notes": ["Charges from +1 to −1 were calculated, in a supercell of 50 atoms whose images lie 11.1 Å apart. There, at one mean-value k-point, away from Γ, VASP relaxed 13 defect structures with PBEsol, and then, with r²SCAN+rVV10, the best at each charge that the defect held. A relaxation stops, often at its first step in the second functional, once it is predicted to gain under 4 meV more in the first or 8 meV in the second, and that gain is counted. One that runs out of steps may have up to 50 meV left. The size correction (after Kumagai and Oba) uses a static permittivity of 9.3 to 18.2 by axis. Of three sites it is on the one that is lowest at a charge of +1, by 0.09 and 0.46 eV in PBEsol. Its other charges were started only there, and on another site its levels may differ.", "F₂ is taken as no richer than at 1000 K and 1 bar, and all else is at 0 K.", "Only the nearest neighbours are listed, so longer bonds may be left out.", "The remaining notes are on the crystal's structure and ground state.", "Without spin–orbit coupling, a narrow gap in r²SCAN+rVV10 of a compound of Sb, Te, Hg or Tl can be too wide as well as too narrow.", "With spin–orbit coupling a gap in r²SCAN+rVV10 is usually too narrow, so it needn't be nearer the real one than the gap without."], "values": {"host_band_gap_eV": 1.16, "stable_charges": [1, 0, -1], "transition_levels": [{"charges": "+1/0", "above_valence_band_eV": 0.2, "below_conduction_band_eV": 0.95}, {"charges": "0/-1", "above_valence_band_eV": 0.47, "below_conduction_band_eV": 0.69}], "formation_energy_with_fermi_level_at_valence_band_top_eV": {"+1": 1.21, "0": 1.41, "-1": 1.88}, "formation_energy_with_fermi_level_in_mid_gap_eV": 1.3, "growth_for_these_energies": {"favours_the_defect": "most", "chemical_potentials_from_elements_at_0_K_eV": {"F": -4.64, "Te": -0.28}, "in_equilibrium_with": ["the phases into which the crystal would decompose, in its place", "solid In₂Te₃ from our own calculations", "solid Sc₂Te₃ from the Materials Project", "solid ScF₃ from the Materials Project", "solid In₇Te₁₀ from the Materials Project"]}, "unpaired_electrons": {"+1": 0, "0": 1, "-1": 0}, "capture_of_a_carrier": {"charge_before": 0, "captures": "electron", "zero_phonon_line_eV": 0.69, "relaxation_energy_eV": 0.36, "mean_phonon_energy_meV": 15, "huang_rhys_factor": 23.9, "classical_barrier_to_nonradiative_capture_eV": 0.08, "emission_peak_if_radiative_eV": 0.33, "emission_width_at_300_K_eV": 0.33}}, "structure": {"cell": {"a": 4.281, "b": 21.829, "c": 7.065}, "sites": [["Sc", "4a", 0, 0.1675, 0], ["In", "4a", 0, 0.3809, 0.0804], ["Te", "4a", 0, 0.0582, 0.7542], ["Te", "4a", 0, 0.2683, 0.2816], ["Te", "4a", 0, 0.3964, 0.695]], "relaxed_in": "r²SCAN+rVV10", "starting_structure": "a calculated one from the Alexandria database"}, "ground_state": {"method": "r²SCAN+rVV10", "program": "our DFT code", "energy_above_hull_meV_per_atom": 18, "magnetic_order": "none"}, "notes_on_the_results": {"notes": ["Aligned by the mean electrostatic potential, HSE06's valence-band top lies 0.19 eV below r²SCAN+rVV10's, and its conduction-band bottom 0.23 eV above r²SCAN+rVV10's, whose gap is 0.74 eV with the supercell's settings. These values leave out spin–orbit coupling, which narrows the ground state's gap by 0.27 eV. Unless it is said below, a deep level stays put while those edges move, so its depth changes by that edge's shift.", "At a charge of +1, it has 2 Sc at 2.07 Å, where Te had 1 In at 2.74 Å and 2 Sc at 2.90 Å (of which 1 In is now 3.90 Å away), and lies 1.1 Å off the site. At a charge of 0, with one unpaired electron and 40% of the atoms' spin on one In, it has 2 Sc at 2.08 Å, where Te had 1 In at 2.74 Å and 2 Sc at 2.90 Å (of which 1 In is now 3.33 Å away), and lies 1.1 Å off the site. At a charge of −1, it has 2 Sc at 2.07 Å, where Te had 1 In at 2.74 Å and 2 Sc at 2.90 Å (of which 1 In is now 3.10 Å away), and lies 1.2 Å off the site.", "These energies put the crystal 18 meV per atom above its competing phases of other formulas, which is within the functional's error, so it is taken as level with them, which narrows the chemical potentials' range or fixes them.", "At a charge of 0 the defect can capture an electron from the conduction-band bottom, which frees 0.69 eV. The atoms then move, by 4.6 amu^½ Å in mass-weighted distance, and give 0.36 eV to phonons, so the emission peaks at 0.33 eV. Of that relaxation, 0.06 eV is the correction for the cell's size, mostly for the ions' polarisation beyond it. The motion and its forces are only those within the cell. By the forces that set off that motion, the phonons' mean energy is 15 meV, and so the Huang–Rhys factor is 24. That makes the band 0.17 eV wide at half its height in the cold, and 0.33 eV at 300 K. The two states' parabolas cross 0.08 eV up, which is the classical barrier to capture without light. Any error in HSE06's gap passes into these energies. Stiff modes rule the phonons' mean energy, so the Huang–Rhys factor is a lower bound. In our tests in GaN, this method's emission peaks were 0.15 to 0.9 eV too low."]}, "run_times": {"this_property": ["Our DFT code, r²SCAN single point, 2 runs (10 atoms): 9 s (36 k-points) and 17 s (120 k-points) on 4 vCPUs (AMD EPYC 9R45).", "Our DFT code, r²SCAN single point with band energies (10 atoms, 60 k-points, bands at 103 k-points): 14 s on 16 vCPUs (AMD EPYC).", "Our DFT code, r²SCAN single point with band energies, 2 runs (10 atoms): 17 s (60 k-points, bands at 16 k-points) and 19 s (80 k-points, bands at 4 k-points) on 4 vCPUs.", "Our DFT code, HSE06 single point (10 atoms, 80 k-points): 1.8 min on 32 vCPUs (AMD EPYC).", "Our DFT code, r²SCAN DFPT Γ-point phonons, permittivity and Born charges with their ground state (10 atoms, 60 k-points, 240-point k-mesh for the density and further k-points of its own for the field's response): 16 min on 4 vCPUs (Intel Xeon Platinum 8488C).", "pydefect, finite-size charge corrections, 17 runs: 2 to 3 s each on 4 vCPUs (AMD EPYC), summing to 38 s.", "Its runs, timed or not, include those on the perfect crystal, and any on an element, but not those behind its hull of competing phases."]}}